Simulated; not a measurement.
{"formula": "K2Zn2TeO6", "space_group": "C2/m", "property": "electric field gradients and quadrupole couplings", "method": {"name": "r²SCAN", "program": "dft", "known_error": "In our tests on 74 crystals, 83 quadrupole couplings of various elements lay typically 10% from the measured ones, and within 25% four times in five, though small ones can be far off."}, "notes": ["The gradients are for atoms at rest. Vzz is the tensor's principal value of largest size. A coupling is the size of eQVzz/h, for the isotope's tabulated quadrupole moment Q (Stone, IAEA, INDC(NDS)-0833, 2021). A site's number counts its element's sites in the structure's order.", "Spin–orbit coupling is left out, which can move the gradients at and beside Te. In our tests it moved some heavy elements' by next to nothing, and Bi's in Bi₂Se₃ by over half.", "The remaining notes are on the crystal's structure and ground state.", "The gap in r²SCAN is typically 20 to 30% too narrow, by our tests."], "values": {"sites": {"K": {"Vzz_1e21_V_per_m2": -5.11, "asymmetry": 0.34, "isotope": "39K", "quadrupole_coupling_size_MHz": 7.45, "highest_NQR_line_MHz": 3.8}, "Zn": {"Vzz_1e21_V_per_m2": 3.7, "asymmetry": 0.37, "Vzz_axis": "along c", "isotope": "67Zn", "quadrupole_coupling_size_MHz": 10.9, "highest_NQR_line_MHz": 3.19}, "Te": {"Vzz_1e21_V_per_m2": 2.76, "asymmetry": 0.61}, "O1": {"Vzz_1e21_V_per_m2": 9.39, "asymmetry": 0.16, "isotope": "17O", "quadrupole_coupling_size_MHz": 5.81, "highest_NQR_line_MHz": 1.73}, "O2": {"Vzz_1e21_V_per_m2": 9.63, "asymmetry": 0.16, "isotope": "17O", "quadrupole_coupling_size_MHz": 5.96, "highest_NQR_line_MHz": 1.78}}}, "structure": {"cell": {"a": 5.403, "b": 9.171, "c": 6.528, "beta": 108.76}, "sites": [["K", "4g", 0, 0.1765, 0], ["Zn", "4h", 0, 0.3348, 0.5], ["Te", "2c", 0, 0, 0.5], ["O", "4i", 0.2405, 0, 0.3322], ["O", "8j", 0.2139, 0.1543, 0.6739]], "relaxed_in": "r²SCAN", "starting_structure": "a calculated one, made by putting other elements into a structure from the Materials Project or the Crystallography Open Database and relaxing it with the learned potential PET-OMat"}, "ground_state": {"method": "r²SCAN", "program": "dft", "energy_above_hull_meV_per_atom": 2, "magnetic_order": "none"}, "run_times": {"this_property": ["r²SCAN single point with electric field gradients (11 atoms, 240 k-points): 25 s on 4 vCPUs (Intel Xeon)."]}}